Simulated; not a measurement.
{"formula": "InAl2N3", "space_group": "Cmc2_1", "property": "core-level shift in X-ray photoemission", "of": {"line": "N 1s", "reference": "TiN, in space group 225"}, "method": {"name": "r²SCAN without spin–orbit coupling, with a core electron taken out of one atom in a supercell of 72 atoms, and the valence electrons relaxed (ΔSCF). Our own script subtracts the reference crystal's result", "program": "VASP 6.6.1, with our DFT code and pydefect 0.10.1 for a charged supercell's images", "known_error": "In our tests on 31 lines of mostly covalent crystals with a gap and no oxygen or halogen, it missed the measured shifts by 0.3 eV on average, usually too high, and by about 0.9 in diamond, AlN and ZnS, while in ionic oxides most shifts were about 1 eV too high."}, "notes": ["The hole leaves the supercell charged. The screening part includes a correction of +0.43 eV for its periodic images, with the electrons' permittivity of 5.0 to 5.2 that our DFT code gives in r²SCAN.", "Counted from the valence band's top, as the known error's measurements of such crystals are too, a shift tells as much of that top as of the atom's charge. Counted from the Fermi level, as most spectra are, the line would lie higher by up to that top's real distance from the conduction band. The top is r²SCAN's, whose error differs between kinds of state, so a small shift between two crystals with unlike tops may be the functional's.", "The sites of N are numbered as the structure lists them, and a value without a site is the mean over its atoms.", "A positive shift is a higher binding energy than the reference's. The initial-state part is from the level's depth in the ground state, and the screening part is positive where the hole is screened less well than in the reference. Satellites, vibrations and surfaces are left out.", "The level's depth is from the crystal's own cell, and the screening part from two runs of the supercell with the same settings, with the hole and without. There the hole's atom is a species of its own, and the others may have softer PAW files.", "The reference was calculated at its measured structure.", "The remaining notes are on the crystal's structure and ground state.", "The gap in r²SCAN is typically 20 to 30% too narrow, by our tests."], "values": {"binding_energy_from_the_valence_band_top_eV": 394.73, "binding_energy_shift_eV": -2.44, "initial_state_part_eV": -3.52, "screening_part_eV": 1.08, "binding_energy_from_the_valence_band_top_by_site_eV": {"N1": 394.75, "N2": 394.73}, "binding_energy_shift_by_site_eV": {"N1": -2.42, "N2": -2.44}, "initial_state_part_by_site_eV": {"N1": -3.31, "N2": -3.62}, "screening_part_by_site_eV": {"N1": 0.89, "N2": 1.18}, "counted_from": "the valence band's top", "reference_counted_from": "the Fermi level"}, "structure": {"cell": {"a": 9.76, "b": 5.612, "c": 5.199}, "sites": [["In", "4a", 0, 0.178, 0], ["Al", "8b", 0.1717, 0.3368, 0.4945], ["N", "4a", 0, 0.2014, 0.5799], ["N", "8b", 0.185, 0.3514, 0.13]], "relaxed_in": "r²SCAN", "starting_structure": "a calculated one from the Materials Project"}, "ground_state": {"method": "r²SCAN", "program": "our DFT code", "energy_above_hull_meV_per_atom": 8, "magnetic_order": "none"}, "run_times": {"this_property": ["Our DFT code, r²SCAN DFPT permittivity and Born charges with their ground state (12 atoms, 120 k-points, further k-points of its own for the field's response): 9 s on 16 vCPUs (AMD EPYC).", "pydefect, image-charge correction: 2 s on 4 vCPUs (Intel Xeon).", "Its runs, timed or not, include those on its reference."]}}